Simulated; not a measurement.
{"formula": "Ag3BiCl7", "space_group": "Cm", "property": "altermagnetism and spin splitting", "method": {"name": "r²SCAN+rVV10", "program": "dft", "known_error": "Its classing of a given order agreed with a second analysis for all 137 antiferromagnets in our tests, so it is as sure as the calculated order and structure."}, "notes": ["The values leave out spin–orbit coupling.", "The remaining notes are on the crystal's structure and ground state.", "r²SCAN+rVV10 can choose the wrong magnetic order, or give one to a crystal that really has none."], "caution": "The crystal's structure or ground state is in some doubt; see the notes after the results.", "values": {"is_altermagnet": false, "largest_spin_moment_within_a_sphere_μB": 0.28}, "structure": {"cell": {"a": 11.198, "b": 7.944, "c": 7.289, "beta": 118.76}, "sites": [["Ag", "2a", 0, 0, 0], ["Ag", "4b", 0.0966, 0.2991, 0.6305], ["Bi", "2a", 0.4585, 0, 0.0321], ["Cl", "2a", 0.1725, 0, 0.8149], ["Cl", "2a", 0.4036, 0, 0.3653], ["Cl", "2a", 0.6835, 0, 0.966], ["Cl", "4b", 0.0924, 0.2201, 0.2745], ["Cl", "4b", 0.3826, 0.2692, 0.7423]], "relaxed_in": "r²SCAN+rVV10", "starting_structure": "a calculated one from the Alexandria database"}, "ground_state": {"method": "r²SCAN+rVV10", "program": "dft", "energy_above_hull_meV_per_atom": 55, "magnetic_order": "antiferromagnetic"}, "notes_on_the_results": {"notes": ["In the calculated order, spins are parallel out to 6.86 Å, and opposed in all of the Ag1–Ag1 pairs at 7.29 Å and in all at 7.81 Å. An element's sites are numbered as they come in the structure. The real crystal's pattern can be another.", "It isn't an altermagnet, since a translation takes one spin's atoms to the other's, which makes the two spins' bands the same at every k-point. None of the orders that were searched is one.", "The remaining notes are on the crystal's structure and ground state.", "The crystal's relaxation moved far from the starting structure.", "The crystal's strongest bonds, judged by their lengths, formed layers before its relaxation, and now form a three-dimensional network.", "In r²SCAN+rVV10, a gap as narrow as this crystal's is often half the real one, or less."]}}